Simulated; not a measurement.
{"formula": "EuS", "space_group": "Fm-3m", "property": "a first look at the phonon spectrum and its stability", "method": {"name": "harmonic phonons in a learned potential, starting from the crystal as relaxed in r²SCAN+rVV10", "program": "the learned potential PET-OMat", "settings": {"potential": "PET-OMat"}, "run_in": "PET-OMat", "by_quantity": ["standard entropy: PET-OMat, harmonic, on a structure that the potential relaxed and DFT didn't, at 298 K", "heat capacity: PET-OMat, harmonic, at constant volume, on a structure that the potential relaxed and DFT didn't, at 298 K", "highest phonon at Γ without LO–TO splitting: PET-OMat, harmonic, on a structure that the potential relaxed and DFT didn't"], "in_general": "The potential, and not DFT, relaxes the crystal. Force constants come from moving each atom in a supercell. A potential has no electric fields or spins, so the LO–TO splitting is missing. In PET-MAD, 14 of 217 non-magnetic crystals known at room temperature have imaginary modes, and nine in ten of the stable ones' entropies lie within 8% of measured ones (CRC Handbook; Robie and Hemingway, 1995). The potential gives the forces, and no DFT is run. Our own scripts relax the crystal, and find the force constants and frequencies at the calculated wavevectors. phonopy interpolates, and the scripts sum over its modes.", "caveats": ["The ground state's runs didn't search the filling of the open d or f shell, so a state of lower energy, perhaps with a gap, may have been missed."]}, "notes": ["Dispersion: every mode's frequency in cm⁻¹ along three lines from Γ, in the reciprocal axes of the conventional cell, up to the wave that doubles the primitive cell. A point with * is interpolated."], "structure": {"cell": {"a": 5.835}, "sites": [["Eu", "4a", 0, 0, 0], ["S", "4b", 0.5, 0.5, 0.5]], "relaxed_in": "r²SCAN+rVV10", "starting_structure": "a measured one from the Crystallography Open Database"}, "values": {"has_no_imaginary_phonon_by_a_learned_potential": true, "lowest_optical_phonon_at_Γ_(negative_if_imaginary)_by_a_learned_potential_in_cm⁻¹": 190, "highest_phonon_at_Γ_without_the_LO_shift_by_a_learned_potential_in_cm⁻¹": 190, "lowest_phonon_among_the_waves_that_double_the_cell_(negative_if_imaginary)_by_a_learned_potential_in_cm⁻¹": 74, "most_imaginary_phonon_(negative_or_0_if_there_is_none)_by_a_learned_potential_in_cm⁻¹": 0, "top_of_the_phonon_spectrum_by_a_learned_potential_in_cm⁻¹": 244, "mean_phonon_frequency_by_a_learned_potential_in_cm⁻¹": 149, "ratio_of_the_lowest_phonon_gap's_upper_edge_to_its_lower_(1_if_there_is_no_gap)_by_a_learned_potential": 1.49, "zero-point_energy_by_a_learned_potential_in_meV_per_atom": 27.7, "vibrational_entropy_at_298_K_by_a_learned_potential_in_J/(K·mol_of_atoms)": 36.8, "harmonic_heat_capacity_at_298_K_by_a_learned_potential_in_J/(K·mol_of_atoms)": 23.7}, "notes_on_the_results": {"notes": ["Harmonic phonons in the learned potential PET-OMat, which learned PBE, from moving each atom in a supercell at least 20 Å across. The potential itself relaxed the crystal, to 25.28 Å³ per atom, and every value here is for that structure, which DFT didn't relax. PET-OMat takes no spins as input, and learned mostly from parallel ones.", "Stability: no mode is imaginary at the wavevectors that were calculated, and the interpolation finds none between them, though it can miss a weak instability to a uniform strain.", "At Γ the optical modes are at 190 (×3) cm⁻¹. The whole spectrum's top is 244 cm⁻¹.", "On the zone's boundary, where a wave doubles the cell, the lowest mode at each point is 74 cm⁻¹ at X and 84 cm⁻¹ at L. The softest has 91% of its kinetic energy on Eu, and moves the atoms mostly across the wavevector. Eu moves furthest.", "Branches, with each element's share of their kinetic energy: 3 from 0 to 128 cm⁻¹ (95% Eu); 3 from 190 to 244 cm⁻¹ (95% S). The gap between them is 62 cm⁻¹ wide, and the frequency of its upper edge is 1.49 times that of its lower edge.", "The mean frequency is 149 cm⁻¹. By element it is 91 for Eu and 207 for S. At 298 K the root-mean-square displacement along one axis is 0.090 Å for Eu and 0.090 Å for S.", "The zero-point energy is 27.7 meV per atom, and the vibrational free energy, with it, is −33 meV per atom at 298 K, −177 at 600 K and −428 at 1000 K. At 298 K the entropy is 36.8 and the heat capacity at constant volume 23.7 J/(K·mol of atoms), which is 95% of 3R. These leave out anharmonicity, thermal expansion and any part of the electrons or spins.", "Along (ζ, 0, 0), ζ = 0: 0 (×3), 190 (×3); ζ = 1/4*: 29 (×2), 58, 193 (×2), 206; ζ = 1/2: 53 (×2), 95, 197 (×2), 224; ζ = 3/4*: 68 (×2), 103, 202 (×2), 229; ζ = 1: 74 (×2), 99, 204 (×2), 228.", "Along (ζ, ζ, 0), ζ = 0: as above; ζ = 1/4: 41, 56, 71, 195, 196, 216; ζ = 1/2: 73, 83, 113, 205, 207, 233; ζ = 3/4: 83, 93, 99, 205, 221, 221; ζ = 1: 74 (×2), 99, 204 (×2), 228.", "Along (ζ, ζ, ζ), ζ = 0: as above; ζ = 1/8*: 34 (×2), 44, 192 (×2), 202; ζ = 1/4*: 61 (×2), 83, 197 (×2), 225; ζ = 3/8*: 78 (×2), 115, 202 (×2), 240; ζ = 1/2: 84 (×2), 128, 204 (×2), 244."]}, "run_times": {"this_calculation": ["The learned potential PET-OMat, relaxation, and finite-displacement phonons in a supercell (256 atoms, 12 displacements): 18 s on 4 vCPUs (AMD EPYC).", "phonopy, phonon spectrum and thermal properties from given force constants (2 atoms): 2 s on 4 vCPUs (AMD EPYC).", "phonopy, phonon dispersion from given force constants (2 atoms): 2 s on 4 vCPUs (AMD EPYC).", "Together these used 88 vCPU-seconds."]}}